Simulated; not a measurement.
{"defect": "interstitial F", "place": "2.4 Å from the electrode's outer plane at interface 1", "stack": "orthorhombic Hf₀.₅Zr₀.₅O₂ between TiN(111) electrodes with 5.6 more O per nm²", "series": ["Interstitial F, in a stack of orthorhombic Hf₀.₅Zr₀.₅O₂ between TiN(111) electrodes with 5.6 more O per nm², by its depth", "Interstitials at interface 1, in a stack of orthorhombic Hf₀.₅Zr₀.₅O₂ between TiN(111) electrodes with 5.6 more O per nm², by the element", "Interstitial F at the interface, for orthorhombic Hf₀.₅Zr₀.₅O₂ between electrodes, by the electrode"], "model": "The clean cell has 374 atoms and an area of 160 Å², with sides of 15.2 and 10.5 Å. It repeats the electrode and the oxide with no vacuum, so it's a shorted capacitor with two interfaces, whose outer planes of metal are 18.1 Å apart. The electrode is 7 atomic planes of rock-salt TiN(111), ending in Ti. It's strained by +1.6% and +1.3% in the plane, to fit the oxide, which has r²SCAN's lattice. The oxide has 9 O atoms beyond its formula for each interface. Its interior is polarised across the layers, from interface 2 towards interface 1, and its planes of Hf and Zr alternate. From interface 1 to 2, its planes of 12 cations have 20, 24, 25, 24, 24, 24 and 21 O atoms before, between and after them. The oxide's first layer at interface 1 is polarised the other way, which makes a head-to-head wall about 5 Å in, with an extra O atom. The learned potential PET-MAD annealed its faces from 2200 K, with springs that kept the electrode whole and the layers from mixing. r²SCAN took the lowest of 3 such stacks, tried 14 local disturbances on it (none of the last round lowered it by over 0.06 eV), and relaxed its atoms and period. It is one model, and a real interface has many structures. The Zr atoms at the head-to-head wall can trap electrons, which then count in the charge state of a defect beside them.", "method": "Plane-wave PAW DFT, with waves that fade out about a cutoff of 510 eV and end at 561, a shifted 2×2×1 k-mesh and 0.2 eV of Gaussian smearing, extrapolated to none. The meta-GGA r²SCAN relaxed all the atoms. The screened hybrid HSE06, the meta-GGA LAK and the GGA PBEsol are single points on its structures. Each functional's last run had a search for lower electronic states, and a free spin unless a note says otherwise. A hybrid gives the oxide the widest gap of these, and is the least suited to the metal. The learned potential PET-MAD tried it in 14 voids of this region, and relaxed 30 more starts around the best. r²SCAN relaxed 4 of the resulting forms. Before r²SCAN's lowest form was chosen, another learned potential relaxed 64 distortions of the best so far, and r²SCAN relaxed 1 of the new forms that it gave. The lattice is the clean stack's. Every formation energy includes r²SCAN's step to a 4×4×1 mesh, which is +0.01 eV. The oxide's band edges are its bulk's in the same functional, lined up by the potential at its inner atoms. The cell is neutral, so any charge on the defect comes from the electrodes, whose Fermi level sets it. Every value is for this cell's 6.3 × 10¹³ defects per cm², with no correction to a lone defect. Inside the oxide that density favours smaller charges, lowers a positive defect's levels and raises a negative one's. No value has vibrations or temperature.", "known_errors": "Against 10 measured barriers for electrons, in stacks with stoichiometric interfaces, HSE06 was 1.34 eV off on average (42% of their size), mostly too low. That failed our check, as it did no better between like cases than predicting no change. Against 8 measured barriers for electrons, in stacks with oxidised interfaces, HSE06 was 0.80 eV off on average (25% of their size), mostly too low. That failed our check, as it did no better between like cases than predicting no change. A defect's shift of the barrier had the measured sign in 9 of 9 cases in HSE06, as a median over sites, though 7 of those medians were under 0.1 eV. No formation energy or size of a shift was checked. Where this model's barriers differ from a real gate's, a defect inside the oxide can take another charge there, and its energy differs by about its charge times that. In r²SCAN, doubling the cell's area (at one k-point) lowered the formation energies of charged defects inside the oxide by 0.07 to 0.21 eV in HfO₂ (four cases, averaging 3.5% of their mean size) and by 0.4 to 0.5 eV in SiO₂ (three, 23%). It moved two in amorphous Al₂O₃ by −0.1 and +0.7 eV, the second of which had rebuilt the small cell's glass, and two at an interface by up to 0.06 eV. A harder search, from other random starts, agreed within 0.02 eV in 22 of 23 sampled cases, and lowered one O vacancy in a glass by 1.4 eV (23%). Both used only PET-MAD. Further starts from another learned potential lowered 5 of 50 cases by over 0.1 eV, by a median of 0.4 eV (19%) and up to 4.8, and the method says whether this case had those. No search annealed, so a lower form can still be missed, above all in a glass.", "notes": ["In LAK, r²SCAN and PBEsol the oxide's inner atoms hold a little charge at the Fermi level, in the tails of the electrode's states or in states of their own.", "The clean oxide has filled states of its own in its gap, 1.1 eV under the Fermi level in r²SCAN.", "With a free spin HSE06 makes a false magnet of this electrode (0.19 μB on its average atom), so its values here have no spin."], "conventions": "A formation energy exchanges atoms with F₂ molecules. Edges and peaks count from the Fermi level, and the near atoms' places from the defect, with z rising through the oxide from interface 1 to 2. The barrier runs from the Fermi level to the oxide's conduction edge. The bands' shift fades towards a far electrode because the two are shorted. The barrier's shift follows that of the bands back to the nearer interface, and a positive one raises the electrode's effective work function. A peak is one in the density of Kohn–Sham states on the oxide's atoms near the defect, between −5 and +2.8 eV, and isn't a charge transition level. An orbital of both spins that lay wholly on those atoms would count as two states.", "formation_energy_eV": {"HSE06": -3.6, "LAK": -3.66, "r²SCAN": -3.7, "PBEsol": -3.42}, "electron_barrier_of_the_clean_interface_eV": {"HSE06": 0.32, "LAK": 0.12, "r²SCAN": 0.15, "PBEsol": 0.09}, "shift_of_that_barrier_eV": {"HSE06": 0.19, "LAK": 0.15, "r²SCAN": 0.15, "PBEsol": 0.11}, "agreement_of_the_functionals": {"formation_energy": "the same sign in all, with a spread of 0.28 eV, or 8% of its mean size", "shift_of_the_barrier": "the same sign in all, with a spread of 0.08 eV, or 53% of its mean size"}, "relaxed_structure": {"r²SCAN": {"bonds_angstrom": {"F375": {"Hf162": 2.14, "Hf163": 2.15, "Ti132": 2.56, "Hf159": 2.65}}, "new_bonds_between_host_atoms_angstrom": {"O172–Zr195": 2.37}, "broken_bonds_angstrom": {"Ti132–O360": 2.79, "O150–Hf163": 2.88}, "largest_move_of_a_host_atom_angstrom": {"within 5 Å": 0.56, "beyond": 0.12}, "near_atoms_angstrom": {"F375": [0.0, 0.0, 0.0], "Hf162": [-0.46, 2.05, 0.44], "Hf163": [2.02, -0.23, 0.67], "O150": [0.9, 1.72, -1.13], "O360": [-1.15, -1.73, -0.88], "O186": [0.82, -1.69, 1.48], "O185": [0.93, 1.19, 1.9], "O172": [-1.53, 0.63, 1.78], "Ti132": [-0.76, 0.59, -2.37], "O357": [-2.13, 1.15, -0.87], "Hf159": [-2.55, -0.55, 0.47], "O365": [2.22, -1.09, -1.16], "Zr198": [-0.13, -0.43, 3.03], "O175": [-1.72, -2.08, 1.62], "Ti135": [0.72, -2.1, -2.35], "Hf161": [-0.53, -3.23, 0.47], "Ti136": [2.25, 0.67, -2.4]}}}, "other_minima_without_the_electronic_search": {"r²SCAN": [{"eV_higher": 0.1, "bonded_to": "two Hf and one Ti"}, {"eV_higher": 0.33, "bonded_to": "three Ti and two Hf"}, {"eV_higher": 0.73, "bonded_to": "two Hf and two Ti"}]}, "electrons": {"HSE06": {"oxide_edges_nearest_the_defect_in_the_clean_stack_eV": {"valence": -5.22, "conduction": 0.34}, "those_edges_as_the_layer_of_defects_shifts_them_eV": {"valence": -5.11, "conduction": 0.45}, "peaks_that_it_adds_in_that_gap": "none found", "bader_electrons_gained_by_the_electrode": -0.39, "bader_charges": {"F375": -0.82, "Hf162": 2.76, "Hf163": 2.54, "Ti132": 1.77, "Hf159": 2.74}, "their_changes_from_the_clean_stack": {"Hf162": 0.04, "Hf163": -0.04, "Ti132": -0.02, "Hf159": 0.02}, "shift_of_the_oxide's_bands_eV_by_distance_from_that_interface": {"4 Å": 0.12, "7 Å": 0.13, "9 Å": 0.11, "12 Å": 0.08, "15 Å": 0.05}}, "LAK": {"oxide_edges_nearest_the_defect_in_the_clean_stack_eV": {"valence": -4.44, "conduction": 0.14}, "those_edges_as_the_layer_of_defects_shifts_them_eV": {"valence": -4.35, "conduction": 0.23}, "peaks_that_it_adds_in_that_gap": "none found", "bader_electrons_gained_by_the_electrode": -0.37, "bader_charges": {"F375": -0.81, "Hf162": 2.77, "Hf163": 2.55, "Ti132": 1.78, "Hf159": 2.74}, "their_changes_from_the_clean_stack": {"Hf162": 0.04, "Hf163": -0.04, "Ti132": -0.02, "Hf159": 0.01}, "spin_on_the_near_atoms_muB": 0.0, "shift_of_the_oxide's_bands_eV_by_distance_from_that_interface": {"4 Å": 0.09, "7 Å": 0.1, "9 Å": 0.09, "12 Å": 0.06, "15 Å": 0.04}}, "r²SCAN": {"oxide_edges_nearest_the_defect_in_the_clean_stack_eV": {"valence": -4.29, "conduction": 0.16}, "those_edges_as_the_layer_of_defects_shifts_them_eV": {"valence": -4.2, "conduction": 0.25}, "peaks_that_it_adds_in_that_gap": "none found", "bader_electrons_gained_by_the_electrode": -0.36, "bader_charges": {"F375": -0.8, "Hf162": 2.71, "Hf163": 2.49, "Ti132": 1.74, "Hf159": 2.69}, "their_changes_from_the_clean_stack": {"Hf162": 0.04, "Hf163": -0.04, "Ti132": -0.02, "Hf159": 0.02}, "spin_on_the_near_atoms_muB": 0.0, "shift_of_the_oxide's_bands_eV_by_distance_from_that_interface": {"4 Å": 0.09, "7 Å": 0.1, "9 Å": 0.09, "12 Å": 0.06, "15 Å": 0.04}}, "PBEsol": {"oxide_edges_nearest_the_defect_in_the_clean_stack_eV": {"valence": -3.77, "conduction": 0.11}, "those_edges_as_the_layer_of_defects_shifts_them_eV": {"valence": -3.7, "conduction": 0.17}, "peaks_that_it_adds_in_that_gap": "none found", "bader_electrons_gained_by_the_electrode": -0.33, "bader_charges": {"F375": -0.78, "Hf162": 2.6, "Hf163": 2.39, "Ti132": 1.65, "Hf159": 2.58}, "their_changes_from_the_clean_stack": {"Hf162": 0.04, "Hf163": -0.03, "Ti132": -0.02, "Hf159": 0.02}, "spin_on_the_near_atoms_muB": 0.0, "shift_of_the_oxide's_bands_eV_by_distance_from_that_interface": {"4 Å": 0.07, "7 Å": 0.08, "9 Å": 0.07, "12 Å": 0.05, "15 Å": 0.03}}}, "run_times": ["survey of an interstitial's places with the learned potential PET-MAD (375 atoms): 286 s on 16 vCPUs (Intel Xeon).", "search of the defect's forms with the learned potential PET-MAD (375 atoms): 1,127 s on 16 vCPUs (AMD EPYC).", "relaxation with r²SCAN, 6 runs (374 to 375 atoms): 123 to 1,093 s each on 32 vCPUs (AMD EPYC, Intel Xeon).", "single point with r²SCAN, 4 runs (374 to 375 atoms): 580 to 1,032 s each on 32 vCPUs (AMD EPYC, Intel Xeon).", "relaxations with a learned potential, and not DFT (375 atoms): 16 s on one shared H100.", "single point with HSE06, 3 runs (374 to 375 atoms): 131 to 2,319 s each on one H200.", "single point with LAK, 2 runs (374 to 375 atoms): 1,137 to 1,723 s each on 32 vCPUs (AMD EPYC, Intel Xeon).", "single point with PBEsol, 2 runs (374 to 375 atoms): 508 to 753 s each on 32 vCPUs (AMD EPYC, Intel Xeon)."]}